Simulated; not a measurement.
{"formula": "La3HfAs4", "space_group": "Cmmm", "property": "electric field gradients and quadrupole couplings", "method": {"name": "r²SCAN+rVV10", "program": "dft", "known_error": "In our tests on 74 crystals, 83 quadrupole couplings of various elements lay typically 10% from the measured ones, and within 25% four times in five, though small ones can be far off."}, "notes": ["The gradients are for atoms at rest. Vzz is the tensor's principal value of largest size. A coupling is the size of eQVzz/h, for the isotope's tabulated quadrupole moment Q (Stone, IAEA, INDC(NDS)-0833, 2021). A site's number counts its element's sites in the structure's order.", "Spin–orbit coupling is left out, which can move the gradients at and beside Hf. In our tests it moved some heavy elements' by next to nothing, and Bi's in Bi₂Se₃ by over half."], "caution": "Some of these results are doubtful; see the notes after them.", "values": {"sites": {"La1": {"Vzz_1e21_V_per_m2": -0.72, "asymmetry": 0.51, "isotope": "139La", "quadrupole_coupling_size_MHz": 3.61, "highest_NQR_line_MHz": 0.753}, "La2": {"Vzz_1e21_V_per_m2": 1.19, "asymmetry": 0.65, "isotope": "139La", "quadrupole_coupling_size_MHz": 5.94, "highest_NQR_line_MHz": 1.22}, "Hf": {"Vzz_1e21_V_per_m2": -5.18, "asymmetry": 0.28, "isotope": "177Hf", "quadrupole_coupling_size_MHz": 422, "highest_NQR_line_MHz": 89.7}, "As1": {"Vzz_1e21_V_per_m2": -5.1, "asymmetry": 0.22, "Vzz_axis": "along b (towards a neighbouring La)", "isotope": "75As", "quadrupole_coupling_size_MHz": 38.3, "highest_NQR_line_MHz": 19.3}, "As2": {"Vzz_1e21_V_per_m2": 4.77, "asymmetry": 0.04, "Vzz_axis": "along b (towards a neighbouring Hf)", "isotope": "75As", "quadrupole_coupling_size_MHz": 35.8, "highest_NQR_line_MHz": 17.9}}}, "structure": {"cell": {"a": 8.465, "b": 11.891, "c": 4.196}, "sites": [["La", "2a", 0, 0, 0], ["La", "4f", 0.25, 0.25, 0.5], ["Hf", "2b", 0.5, 0, 0], ["As", "4h", 0.2747, 0, 0.5], ["As", "4i", 0, 0.2642, 0]], "relaxed_in": "r²SCAN+rVV10", "starting_structure": "a calculated one from the Alexandria database"}, "ground_state": {"method": "r²SCAN+rVV10", "program": "dft", "energy_above_hull_meV_per_atom": 55, "magnetic_order": "none"}, "notes_on_the_results": {"notes": ["By Löwdin's projections, As1's p orbital along the axis of Vzz holds 1.31 electrons, and the two across it 1.31 each on average; As2's p orbital along the axis of Vzz holds 1.31 electrons, and the two across it 1.31 each on average. These counts move charge from anions to cations, so they compare only between sites with like neighbours, and to about 0.03 electron. In our tests an imbalance of under 0.2 electron followed the gradient poorly.", "At La1, La2 and Hf, a coarser mesh of k-points may change the gradient by up to a quarter, or by 0.04 × 10²¹ V/m² where it is small."]}, "run_times": {"this_property": ["r²SCAN+rVV10 single point with electric field gradients, 2 runs (8 atoms): 18 s (936 k-points) and 27 s (1,920 k-points) on 16 vCPUs (AMD EPYC).", "r²SCAN+rVV10 single point (8 atoms, 432 k-points): 15 s on 16 vCPUs (AMD EPYC).", "Together these used 16 vCPU-minutes."]}}